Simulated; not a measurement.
{"formula": "MoSe2", "space_group": "P6_3/mmc", "property": "an insulator's quasiparticle gap, as photoemission measures it", "method": {"name": "G₀W₀, starting from the crystal as relaxed in r²SCAN+rVV10", "program": "dft", "settings": {"start": "r²SCAN"}, "as_run": ["G₀W₀ from r²SCAN, by the DFT code, on the structure that r²SCAN+rVV10 relaxed in the DFT code, with the screening's full dependence on frequency and without spin–orbit coupling or phonons."], "by_quantity": ["band gap, least direct gap: G₀W₀ from r²SCAN"], "in_general": "One step of many-body perturbation theory corrects a starting functional's band edges for screened exchange and correlation. Excitons, phonons and spin–orbit coupling, which usually lower absorption edges, are left out. Started from r²SCAN it averaged 0.1 eV above 24 simple solids' measured gaps, and started from HSE06 0.3, scattering by 0.2. From r²SCAN, shallow filled d levels left gaps too narrow, by 1.4 eV in CuCl and 0.5 in ZnO, probably partly because our basis is incomplete. The DFT code calculates the quasiparticle levels. Our own scripts extrapolate them in plane waves and k-points, interpolate the corrections onto the crystal's denser bands, and for heavy atoms may estimate spin–orbit coupling from its effect in r²SCAN."}, "notes": ["G₀W₀ from r²SCAN, by the DFT code, on the structure that r²SCAN+rVV10 relaxed in the DFT code, with the screening's full dependence on frequency and without spin–orbit coupling or phonons."], "caution": "Some of these results are doubtful; see the notes after them.", "structure": {"cell": {"a": 3.305, "c": 13.092}, "sites": [["Mo", "2c", "1/3", "2/3", 0.25], ["Se", "4f", "1/3", "2/3", 0.6234]], "relaxed_in": "r²SCAN+rVV10", "starting_structure": "a calculated one from the Materials Project"}, "values": {"band_gap_by_G₀W₀_from_r²SCAN_in_eV": 1.28, "least_direct_gap_by_G₀W₀_from_r²SCAN_in_eV": 1.76, "excess_of_the_least_direct_gap_over_the_band_gap_by_G₀W₀_from_r²SCAN_in_eV": 0.49}, "notes_on_the_results": {"notes": ["Band gap by G₀W₀: 1.28 eV, indirect, from Γ to a point near k = (0.18, 0.18, 0). The least direct gap is 1.76 eV, at K. Here k is in the reciprocal axes of the conventional cell.", "In r²SCAN without rVV10, G₀W₀'s two edge states lie 1.00 eV apart. With bare exact exchange in place of r²SCAN's exchange and correlation they would lie 5.4 eV apart, so screening takes back 4.1 eV. The quasiparticles' weights Z are 0.74 at the top and 0.75 at the bottom.", "Convergence: 243 k-points, with the screening and the empty bands cut off at 100 eV, give an unconverged 1.21 eV. Extrapolating the mesh, from 98 and 243 points, changes that by 0.00 eV. Extrapolating the basis, by runs with harder PAW files and cutoffs of up to 260 eV on a coarser mesh, and by a remainder that is fitted to higher cutoffs in small cells, changes it by +0.06 eV. An edge lies between the mesh's points, where the correction is interpolated. The numerical error is about ±0.07 eV, mostly from the basis.", "Spin–orbit coupling changes r²SCAN's gap by under 0.02 eV."], "on_the_method": {"caveats": ["An edge lies between the mesh's points, where the correction is interpolated. The numerical error is about ±0.07 eV, mostly from the basis."], "uncertainty_of_the_calculation": {"band gap": "0.07 eV"}}}, "run_times": {"this_calculation": ["G₀W₀@r²SCAN quasiparticle energies with their ground state, 5 runs (6 atoms): from 12 s (9 k-points, 349 bands, 105 eV screening cutoff) to 17 min (98 k-points, 327 bands, 100 eV screening cutoff) on 4 vCPUs, summing to 22 min.", "G₀W₀@r²SCAN quasiparticle energies with their ground state (6 atoms, 243 k-points, 327 bands, 100 eV screening cutoff): 18 min on 16 vCPUs (Intel Xeon).", "r²SCAN+rVV10 single point with band energies (6 atoms, 300 k-points, bands at 37 k-points): 9 s on 4 vCPUs (Intel Xeon).", "r²SCAN single point, 2 runs (6 atoms): 7 s (98 k-points) and 13 s (363 k-points) on 4 vCPUs (Intel Xeon).", "r²SCAN single point with band energies, 3 runs (6 atoms, 98 k-points): from 4 s (bands at 70 k-points) to 11 s (bands at 18 k-points) on 4 vCPUs, summing to 25 s.", "r²SCAN+SOC single point with band energies (6 atoms, 98 k-points, with a search for the band edges over many further k-points): 39 s on 16 vCPUs (Intel Xeon).", "Together these used 6.5 vCPU-hours."]}}